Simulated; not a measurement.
{"formula": "Gd4Sb3", "space_group": "I-43d", "property": "Bader charges", "method": {"name": "r²SCAN+rVV10, with Bader's analysis of the density", "program": "our DFT code", "known_error": "In our tests on over 100 crystals, our DFT code's and VASP's mean charges of an element differed by 0.01 e in the median, and by about 0.3 e at most, in perchlorates, where our DFT code's match a calculation with all the electrons."}, "notes": ["A Bader charge is not an oxidation state: in a salt it's usually smaller, and in an alloy it also counts how the atoms share the space.", "Our own script averages the atoms' charges, and gives any maximum of the density on a bond between two like atoms of a non-metal or metalloid to those atoms.", "Electrons between the atoms, as in an electride, count as an atom's unless the density has a maximum there.", "The values leave out spin–orbit coupling."], "caution": "The crystal's structure or ground state is in some doubt; see the notes after the results.", "structure": {"cell": {"a": 9.265}, "sites": [["Gd", "16c", 0.0735, 0.0735, 0.0735], ["Sb", "12a", 0.375, 0, 0.25]], "relaxed_in": "r²SCAN+rVV10", "starting_structure": "a calculated one from the Materials Project"}, "values": {"mean_charges_e": {"Gd": 1.33, "Sb": -1.77}, "mean_basin_volumes_Å3": {"Gd": 20.6, "Sb": 38.8}}, "ground_state": {"method": "r²SCAN+rVV10", "program": "our DFT code", "energy_above_hull_meV_per_atom": 0, "magnetic_order": "ferromagnetic"}, "notes_on_the_results": {"notes": ["The remaining notes are on the crystal's structure and ground state.", "The ground state's bands, in r²SCAN+rVV10, touch or overlap only slightly, and that functional can close a real gap.", "r²SCAN+rVV10 can choose the wrong magnetic order in a metal."]}, "run_times": {"this_property": ["Our DFT code, r²SCAN+rVV10 single point with Bader charges (14 atoms, 6×6×6 k-mesh, spin-polarised): 71 s on 16 vCPUs (AMD EPYC)."]}}